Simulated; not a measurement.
{"material": "amorphous Ge₃₆As₂₈Te₂₆S₁₀", "family": "selector and phase-change alloys", "design": {"base": "Ge", "second": "S", "second_percent": 10, "third": "Te", "third_percent": 26, "fourth": "As", "fourth_percent": 28}, "nominal_atomic_percent": {"As": 28.0, "Ge": 36.0, "S": 10.0, "Te": 26.0}, "method": "One cell of this glass, which learned potentials quenched from the melt and DFT then relaxed. One cell's values scatter about the glass's. The melts were cooled under a load, which was chosen to bring six trial glasses near their measured densities. So fast a quench leaves more disorder than a real glass has, and the composition may really crystallise or unmix. VASP then calculated the cells in r²SCAN+rVV10 at one k-point, without spin. A learned potential proposes how the ions follow a strain or a field, and directions in which it slides are pinned. That can leave one cell's modulus a fifth too high. The moduli are Voigt's averages, an upper bound. Neighbours are counted within 0.4 Å of the sum of their covalent radii but not across four-membered rings, and their means are over the atoms. The mean bond length averages each kind of bond's median. The formation energy is from the elements' crystals and molecules, with no correction. The electrons' responses are plain r²SCAN's. The spectrum is of independent electrons on a finer mesh, with the empty bands raised by HSE06's shift. Tauc's line is fitted where α is 100,000 to 400,000 per cm. The index is at 1550 nm, from that spectrum alone. The index leaves out the defects' absorption, below the Tauc gap or under 0.25 eV in r²SCAN. A nearly gapless cell's index can be a fifth from the others'.", "check_against_measurements": {"summary": "Against measurements on chalcogenide films and glasses, this method's mean error, and its root-mean-square error in a change, were: density 3% low and 4% (32 cases, and 1 with no value); Young's modulus 14% low and 20% (32 cases); index 7% high and 11% (18 cases); dielectric constant κ 4% high and 24% (8 cases, and 2 with no value); Tauc gap 22% low and 29% (27 cases). Over amorphous materials of all sorts, they were 1% high and 2% for 50 bond lengths, and 1% high and 13% for 53 coordination numbers. Between like materials the Tauc gap did no better than predicting no change. There were too few cases to judge dielectric constant κ. No formation energy or thermal conductivity was compared.", "properties": {"density": {"bar": "met", "least_change_taken_as_resolved": "10%"}, "Young's modulus": {"bar": "missed, with an error in a change of 20%, against a bar of 13% and 44% for predicting no change", "least_change_taken_as_resolved": "22%"}, "refractive index": {"bar": "missed, with an error in a change of 11%, against a bar of 3.5% and 22% for predicting no change", "least_change_taken_as_resolved": "13%"}, "mean bond length": {"bar": "missed, with an error in a change of 2.7% among films, against a bar of 2% and 22% for predicting no change", "least_change_taken_as_resolved": "4%"}, "mean coordination number": {"bar": "missed, with an error in a change of 13% (15% among films), against a bar of 10% and 69% for predicting no change", "least_change_taken_as_resolved": "17%"}}, "failed": {"Tauc gap, between like materials": "an error in a change of 29%, against a bar of 9% and 24% for predicting no change"}}, "atoms_in_the_cell": {"As": 28, "Ge": 36, "S": 10, "Te": 26}, "density_g_per_cm3": 5.005, "youngs_modulus_gpa": 36.907, "mean_coordination": 2.98, "mean_bond_length_angstrom": 2.524, "formation_energy_ev_per_atom": 0.025, "static_dielectric_constant": 19.865, "refractive_index": 4.285, "tauc_gap_ev": 0.589, "bulk_modulus_gpa": 24.05, "shear_modulus_gpa": 14.831, "electronic_dielectric_constant": 14.382, "hse06_gap_between_levels_at_gamma_ev": 0.79, "failures": [], "structure_from_the_learned_potential": {"cubic_cell_side_angstrom": 14.047, "positions_angstrom": {"As": [[3.816, 0.884, 0.944], [8.283, 11.334, 6.735], [2.243, 13.053, 1.36], [6.409, 1.379, 7.191], [9.405, 6.233, 11.284], [4.822, 1.685, 10.831], [11.513, 2.882, 3.188], [13.383, 4.34, 2.393], [11.782, 12.535, 6.169], [8.195, 10.932, 9.212], [8.555, 3.835, 0.724], [1.684, 13.735, 3.679], [7.83, 2.89, 12.623], [1.644, 4.063, 3.523], [12.708, 11.032, 2.552], [10.403, 10.569, 5.703], [9.644, 13.119, 3.019], [1.125, 14.005, 12.008], [0.801, 10.751, 3.821], [7.325, 4.921, 11.326], [5.092, 11.996, 8.262], [5.449, 8.545, 2.081], [13.427, 5.395, 6.343], [7.146, 3.555, 9.273], [0.349, 0.27, 0.32], [3.318, 12.846, 6.721], [13.508, 0.822, 3.54], [10.05, 2.196, 11.822]], "Ge": [[7.367, 13.554, 5.877], [6.148, 0.675, 2.339], [2.782, 8.126, 12.225], [3.343, 11.502, 9.933], [12.2, 4.754, 13.529], [0.913, 3.548, 5.832], [11.031, 4.4, 11.377], [10.636, 10.673, 9.735], [0.387, 8.372, 3.912], [9.864, 0.253, 0.84], [8.898, 1.823, 9.698], [3.869, 7.394, 3.541], [11.023, 3.466, 7.129], [4.363, 4.917, 4.29], [5.849, 0.104, 9.202], [12.333, 4.053, 9.355], [2.92, 2.925, 9.843], [2.457, 9.646, 0.226], [11.437, 9.553, 7.685], [6.488, 3.257, 2.042], [0.914, 2.232, 11.132], [12.423, 5.77, 4.126], [5.936, 6.729, 0.469], [2.889, 3.225, 7.356], [4.067, 1.208, 6.489], [0.077, 11.547, 6.3], [6.221, 9.946, 5.671], [10.859, 2.708, 0.766], [1.781, 5.833, 11.492], [2.609, 1.852, 3.017], [7.222, 11.158, 1.446], [11.952, 12.978, 3.802], [12.958, 8.464, 11.442], [9.268, 6.794, 8.879], [3.541, 0.291, 12.464], [13.204, 12.154, 0.407]], "S": [[13.211, 1.999, 9.802], [12.252, 7.95, 3.734], [6.636, 4.637, 3.804], [3.661, 4.842, 10.754], [13.629, 9.596, 7.408], [11.131, 7.314, 7.761], [10.766, 9.269, 11.453], [4.457, 1.923, 4.351], [10.189, 1.452, 7.933], [7.888, 13.871, 10.138]], "Te": [[9.993, 4.971, 3.944], [10.84, 12.303, 13.219], [1.734, 7.337, 1.822], [4.554, 5.153, 6.972], [3.487, 9.376, 5.224], [5.367, 7.743, 12.158], [4.409, 11.868, 12.313], [7.315, 8.493, 8.585], [8.543, 6.498, 0.496], [9.809, 10.268, 1.193], [2.534, 9.022, 9.759], [11.728, 12.914, 10.264], [5.588, 12.303, 4.415], [8.727, 1.14, 4.319], [7.468, 8.488, 3.745], [13.652, 1.295, 6.139], [12.563, 7.324, 13.874], [7.822, 9.602, 13.351], [4.687, 4.438, 0.526], [1.543, 13.073, 8.8], [1.448, 7.009, 5.878], [0.751, 3.964, 13.168], [0.192, 5.892, 9.382], [8.511, 4.769, 7.368], [0.35, 10.572, 12.789], [7.392, 13.689, 0.078]]}}, "structure_relaxed_by_dft": {"cubic_cell_side_angstrom": 14.045, "positions_angstrom": {"As": [[3.854, 0.635, 0.986], [8.286, 11.31, 6.842], [2.069, 13.016, 1.331], [6.431, 1.359, 7.271], [9.385, 6.269, 11.407], [4.816, 1.724, 10.901], [11.392, 2.891, 3.157], [13.134, 4.298, 2.128], [11.824, 12.582, 6.114], [8.198, 10.91, 9.344], [8.529, 3.67, 0.738], [1.675, 13.743, 3.681], [7.816, 2.858, 12.582], [2.083, 4.079, 3.516], [12.59, 11.073, 2.499], [10.38, 10.642, 5.703], [9.655, 13.096, 2.983], [1.047, 0.072, 12.03], [0.7, 10.754, 3.67], [7.331, 4.929, 11.344], [5.134, 12.022, 8.378], [5.755, 8.419, 2.19], [13.435, 5.355, 6.117], [7.172, 3.568, 9.287], [0.208, 0.331, 0.33], [3.311, 12.835, 6.858], [13.549, 0.91, 3.513], [10.086, 2.254, 11.828]], "Ge": [[7.333, 13.488, 5.93], [6.25, 0.531, 2.441], [2.795, 8.13, 12.239], [3.376, 11.56, 10.037], [12.295, 4.951, 13.737], [1.04, 3.569, 5.724], [11.082, 4.487, 11.534], [10.637, 10.631, 9.711], [0.314, 8.38, 3.761], [9.763, 0.16, 0.789], [8.943, 1.83, 9.691], [3.803, 7.454, 3.302], [11.038, 3.492, 7.193], [4.267, 5.143, 4.28], [5.882, 0.127, 9.311], [12.337, 4.208, 9.421], [2.957, 2.987, 9.848], [2.424, 9.689, 0.187], [11.483, 9.606, 7.638], [6.354, 3.111, 1.967], [0.903, 2.332, 11.104], [12.317, 5.765, 3.925], [6.052, 6.635, 0.479], [2.909, 3.245, 7.354], [4.086, 1.165, 6.564], [0.126, 11.569, 6.176], [6.072, 9.812, 5.968], [10.822, 2.492, 0.703], [1.828, 5.924, 11.382], [2.853, 1.772, 3.085], [6.788, 11.093, 1.19], [11.969, 13.061, 3.754], [13.074, 8.462, 11.437], [9.408, 6.804, 8.964], [3.471, 0.369, 12.503], [13.113, 12.154, 0.354]], "S": [[13.199, 2.118, 9.756], [12.165, 7.968, 3.665], [6.416, 4.6, 3.663], [3.725, 4.948, 10.666], [13.678, 9.712, 7.465], [11.204, 7.347, 7.727], [10.851, 9.174, 11.382], [4.684, 1.649, 4.418], [10.235, 1.436, 7.935], [7.929, 13.9, 10.253]], "Te": [[9.882, 4.947, 4.01], [10.743, 12.201, 13.197], [1.661, 7.319, 1.621], [4.541, 5.213, 6.902], [3.411, 9.405, 4.949], [5.402, 7.781, 12.211], [4.443, 11.966, 12.41], [7.4, 8.463, 8.698], [8.675, 6.278, 0.551], [9.371, 10.222, 1.391], [2.731, 9.052, 9.754], [11.697, 12.883, 10.472], [5.553, 12.144, 4.538], [8.585, 1.137, 4.214], [7.292, 8.024, 4.27], [13.831, 1.295, 6.1], [12.545, 7.521, 13.948], [7.804, 9.688, 13.177], [4.729, 4.353, 0.323], [1.581, 13.131, 8.953], [1.407, 7.069, 5.745], [0.865, 4.083, 13.103], [0.299, 5.913, 9.233], [8.544, 4.805, 7.42], [0.37, 10.634, 12.723], [7.322, 13.711, 0.008]]}}, "run_times": ["melt and quench on a learned NEP in LAMMPS, and an anneal on PET-MAD-S 1.6, 6 runs (100 atoms): 982 to 1,642 s each on 4 vCPUs (AMD EPYC, Intel Xeon).", "r²SCAN+rVV10 relaxation in VASP, 6 runs (100 atoms): 385 to 1,311 s each on 16 vCPUs (AMD EPYC).", "r²SCAN response to a field in VASP, 4 runs (100 atoms): 1,764 to 3,359 s each on 16 vCPUs (AMD EPYC, Intel Xeon).", "r²SCAN+rVV10 force constants in VASP, 3 runs (100 atoms): 474 to 574 s each on 16 vCPUs (AMD EPYC, Intel Xeon).", "r²SCAN+rVV10 elastic constants in VASP, 6 runs (100 atoms): 469 to 994 s each on 16 vCPUs (AMD EPYC).", "HSE06 levels in VASP, 4 runs (100 atoms): 164 to 187 s each on 16 vCPUs (AMD EPYC, Intel Xeon).", "r²SCAN optical spectrum in VASP, 4 runs (100 atoms): 328 to 698 s each on 16 vCPUs (AMD EPYC, Intel Xeon)."]}